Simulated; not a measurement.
{"fragment": "Co(CH2CHCH2)(CO)3", "formula": "CoC6H5O3", "covered_by": "Co*, 9 in the cell, or 6.1 a nm²", "face": "CoSi₂(111)", "about": "Part of a network of reactions for the thermal atomic layer deposition of CoSi2 on itself. The slab was cut from the crystal at rev-vdW-DF2's lattice (a = 5.349 Å), and is 10.7 Å thick, with its lowest 50% of atoms held and Si outermost. In rev-vdW-DF2 it had the lowest surface energy of 18 endings of 9 low-index faces that aren't polar, each in its smallest cell, at chemical potentials midway between those of the film's equilibria with its two neighbouring solids. In rev-vdW-DF2's tests of this slab with Cl, CO and an adatom, a finer k-mesh than the energies' moved an energy of adsorption by up to 0.02 eV (1.6%), a wider cell (where the site was the same) by 0.01 eV (1.2%), and more held layers by 0.09 eV (7.5%), where the percentages are of those energies' mean size.", "method": "Plane-wave PAW DFT in our DFT code. rev-vdW-DF2 made the structures and vibrations, from starts that learned potentials proposed, and r²SCAN+rVV10, optB88-vdW and RPBE are single points on those structures. optB88-vdW is close kin to rev-vdW-DF2, so their agreement shows little. RPBE has no dispersion, so it binds large fragments too weakly, to the slab and to each other. A star marks what is adsorbed. Energies are electronic, with no zero-point energy unless they say so. PET-MAD ran with D3 dispersion. The slab is Co48Si96, with its lowest 72 atoms held, in a cell of 1.49 nm² by 30 Å, with a dipole correction. Its k-mesh is 2×2 shifted for structures and 3×3 shifted for energies, which are extrapolated from a Gaussian smearing of 0.2 eV. Each energy had a search for lower electronic states. rev-vdW-DF2's also tested for a magnet, and the other methods have spin only where it found one. But r²SCAN+rVV10, which favours magnets, was tried with spin on this layer in any case. In a bond or a structure the slab's atoms are marked (s) and the layer's (l), and z is from the slab's highest atom under the layer alone. Atoms count as bonded within 1.22 times the sum of their covalent radii plus 0.1 Å, and hollows of different stacking aren't told apart. Wavenumbers are with the slab held still, so by the reduced mass the stretch of a bond to one of its atoms is too low, by up to about half where that atom is much the lighter. The layer is held still too, so the stretch of a heavy atom's bond to one of its light atoms can be several times too low. The layer serves as the surface. Its atoms stay near their places in the lowest arrangement found in which all touch the slab, and none of the slab's moves by over about 1.8 Å. Each energy is taken against that layer alone. Whatever the equation names is added to the whole layer. Whether such a layer would form, or last at a process's temperature, isn't tested here.", "the_layer_alone_in_rev-vdW-DF2": {"copies_by_their_bonds": {"Co to 3 Co and 4 Si": 9}}, "known_errors": ["Against 9 binding energies of H, O and small molecules on Ru, Rh and Ir, derived from measurements, the mean absolute error was 0.33 eV (29% of the mean size) in rev-vdW-DF2, 0.49 (43%) in r²SCAN+rVV10, 0.33 (29%) in optB88-vdW and 0.29 (25%) in RPBE. In rev-vdW-DF2, all of them were too strong. RPBE's error is mostly that of NH₃ and two alkanes, which it binds too weakly or not at all. In rev-vdW-DF2, 7 differences between them of over 0.2 eV (0.61 on average) were 25% off, and 100% had the right sign. So rev-vdW-DF2 missed our pass mark (0.2 eV and 25%, with differences under 50% off and 85% right in sign). Trends between faces are barely tested. No measured case had a halogen, a precursor or a large ligand, or was on Mo or a compound.", "In all 26 whole reactions that were checked against tabulated enthalpies (of metal halides, carbonyls and RuO₄), all four methods put the way from the gaseous precursor to the film too far uphill, by a mean 1.6 to 1.9 eV a molecule (47% to 57% of the mean size). Their spread doesn't show this error, and how it's shared among the steps is unknown.", "That check is of clean faces. Among spectators only two values were checked, water's binding among O on Ru and CO's barrier to burning among O on Rh (with 0.44 of a layer, against the measured 0.5), and the mean absolute error was 0.18 eV (20% of the mean size) in rev-vdW-DF2, 0.33 (37%) in r²SCAN+rVV10, 0.18 (21%) in optB88-vdW and 0.27 (30%) in RPBE. These are too few for a pass.", "A lower arrangement may exist. A fragment that is no step's reactant has seldom had such a start.", "Of 161 random states and tops on covered faces, a search twice as long from another seed found one lower by over 0.1 eV for 29 (18%), by 1.12 eV at most, and only a higher one for 25. It found one for 1 of the 2 that had none.", "In 14 random cases with no spin in the narrower cells, VASP's r²SCAN+rVV10 gave the saddles' heights over their two ends within 0.008 eV of this program's on average (1.0% of their mean size), and 0.04 eV at worst."], "search": "The learned potential PET-MAD relaxed 112 starts, and then 96 changes to the lowest. The starts brought the free molecule down onto the layer, and as that could bond its centre to the surface, 72 more were docked. Another learned potential relaxed the lowest again, with more starts. DFT relaxed 3 of the proposed structures. The given state is from one that was taken from the path of a step.", "reaction": "Co(CH2CHCH2)(CO)3(g) → Co(CH2CHCH2)(CO)3*", "its_energy_eV": {"covered": {"rev-vdW-DF2": -2.78, "r²SCAN+rVV10": -2.99, "optB88-vdW": -2.77, "RPBE": -1.05, "range": "1.94 eV, 81% of their mean size (0.22 eV without RPBE)", "signs": "agree"}, "clean": {"rev-vdW-DF2": -0.56, "r²SCAN+rVV10": -0.62, "optB88-vdW": -0.69, "RPBE": 0.29}}, "rise_from_the_clean_face_eV": {"rev-vdW-DF2": -2.22, "r²SCAN+rVV10": -2.37, "optB88-vdW": -2.08, "RPBE": -1.34, "range": "1.03 eV, 51% of their mean size (0.29 eV without RPBE)", "signs": "agree"}, "in_rev-vdW-DF2": {"bonded": "Co to 3 Co and 1 Si; C to 1 Co (×4)", "bonded_on_the_clean_face": "no bond to the slab", "bonds_to_the_slab_Å": {"Co1–Si(s)": [2.26], "Co1–Co(l)": [2.54, 2.66, 2.67], "C2–Co(l)": [2.1], "C5–Co(l)": [2.11], "C12–Co(l)": [1.75], "C14–Co(l)": [1.79]}, "own_bonds_Å": {"C2–C5": 1.41, "Co1–C7": 2.02, "C5–C7": 1.47, "Co1–C10": 1.73, "C10–O11": 1.16, "C12–O13": 1.17, "Co1–C14": 2.12, "C14–O15": 1.17}, "bader_charge_e": -0.73, "bader_charges_e": {"Co1": 0.4, "C2": -0.14, "C5": -0.1, "C7": -0.14, "C10": 0.92, "O11": -1.12, "C12": 0.77, "O13": -1.1, "C14": 0.75, "O15": -1.09}, "work_function_eV": {"the_layer_alone": 4.77, "with_it": 4.99}, "wavenumbers_cm-1": "45 54 71 75 90 101 105 135 149 162 205 212 292 307 329 394 406 411 414 425 430 441 491 517 542 702 728 864 895 920 982 1023 1161 1208 1370 1409 1469 1848 1909 1958 2940 2986 3021 3050 3117", "structure_Å": "Co1 0.00 0.00 1.88; C2 1.77 -2.93 2.24; H3 2.43 -2.24 2.77; H4 2.19 -3.92 2.06; C5 0.37 -2.81 2.34; H6 -0.23 -3.71 2.17; C7 -0.34 -1.68 2.96; H8 -1.42 -1.85 3.01; H9 0.06 -1.39 3.94; C10 1.63 0.08 2.48; O11 2.69 0.16 2.93; C12 -2.37 0.26 2.09; O13 -2.69 0.52 3.18; C14 0.18 2.12 1.95; O15 -0.25 2.67 2.90; Si(s) -0.05 -0.14 -0.37; Co(l) 0.94 1.80 0.36; Co(l) -2.19 -0.09 0.38; Co(l) 1.02 -2.04 0.49"}, "notes": ["Co(CH2CHCH2)(CO)3* is bound differently on the clean face (no bond to the slab), so the two faces' values are of unlike states."], "doubts": ["Some of these results are doubtful; see the notes after them."], "notes_on_the_results": {"doubts": ["Co(CH2CHCH2)(CO)3* has a moment in r²SCAN+rVV10 that differs from rev-vdW-DF2's by over 2 μB, so that energy may include the slab's own magnetism.", "Co(CH2CHCH2)(CO)3* is 0.44 eV higher in rev-vdW-DF2 in the lowest pose found with no bond past the usual limit.", "The layer alone has a moment in r²SCAN+rVV10 that differs from rev-vdW-DF2's by over 2 μB, so that energy may include the slab's own magnetism."]}, "run_times": ["a search for a fragment's layers with the learned potential PET-MAD (179 atoms): 6,278 s on 16 vCPUs (AMD EPYC).", "anneals by molecular dynamics, and relaxations with a learned potential, and not DFT (153 atoms): 101 s on one shared H100.", "relaxations with a learned potential, and not DFT, 2 runs (153 to 168 atoms): 1 to 32 s each on one shared H100.", "rev-vdW-DF2 relaxation of a slab in our DFT code, 7 runs (153 to 168 atoms): 255 to 3,443 s each on 16 vCPUs (AMD EPYC, Intel Xeon).", "rev-vdW-DF2 single point on a slab in our DFT code, with a search for lower electronic states, 4 runs (153 to 168 atoms): 82 to 1,940 s each on 16 vCPUs (AMD EPYC, Intel Xeon).", "a search for a fragment's poses with the learned potential PET-MAD (168 atoms): 4,199 s on 16 vCPUs (AMD EPYC).", "r²SCAN+rVV10 single point on a slab in our DFT code, with a search for lower electronic states, 2 runs (153 to 168 atoms): 297 to 401 s each on 16 vCPUs (AMD EPYC).", "optB88-vdW single point on a slab in our DFT code, with a search for lower electronic states, 2 runs (153 to 168 atoms): 292 to 361 s each on 16 vCPUs (Intel Xeon).", "RPBE single point on a slab in our DFT code, with a search for lower electronic states, 2 runs (153 to 168 atoms): 122 to 279 s each on 16 vCPUs (Intel Xeon).", "r²SCAN+rVV10 single point on a slab in our DFT code, with a search for lower electronic states, 2 runs (153 to 168 atoms): 686 to 950 s each on 32 vCPUs (AMD EPYC).", "rev-vdW-DF2 force constants of an adsorbate by finite differences in our DFT code, 3 runs (168 atoms): 1,525 to 2,392 s each on 16 vCPUs (Intel Xeon)."]}